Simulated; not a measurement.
{"material": "Fm-3m Co(110) on Pnma NiSi(001)", "family": "joints between two conductors", "design": {"substrate": "NiSi", "film": "Co Fm-3m", "fit": 1}, "method": "One abrupt interface between two stoichiometric slabs in vacuum, at 0 K, with the film strained to the substrate. Each crystal was relaxed beforehand in r²SCAN+rVV10 in VASP. The learned potential PET-MAD ranked its faces and endings, and with D3 chose the arrangement, and but for a ferromagnet set the film's thinning and inner displacements and each slab's far face, which DFT holds as they are. r²SCAN+rVV10 in our DFT code (PAW, 480 eV, dipole correction) relaxed up to 6 Å on each side of the interface, and the same atoms of each slab alone, for up to three pairs of endings. The values are those of the pair with the highest work of separation less what its two cuts cost in the potential.", "check_against_measurements": {"summary": "The works were compared with published values for 30 pairs. The 6 pairs of solid elements, whose values rest on estimated surface energies, were 0.27 J/m² off (root mean square), but the 24 of a metal on a carbide, nitride or boride, mostly measured as liquid drops and then raised by 28% (the median by which the solid metals' calculated surface energies exceed their liquids' measured surface tensions), were 1.3 J/m² too high on average, and their differences hardly beat predicting none (1.15 against 1.26 J/m²). The work functions of 41 faces, nearly all of elements, were 0.31 eV off, and 0.11 eV too low on average. Works between other compounds, and the distance, are unchecked. About a fifth of the library was added after this comparison: most of its magnets, ordered alloys and semimetals, every crystal of over 24 atoms, and those with Pr, Nd or a noble gas.", "properties": {"work of separation": {"bar": "missed, with an error in a change of 1.18 J/m², against a bar of 0.45 and 1.44 for predicting no change", "least_change_taken_as_resolved": "1.45 J/m²"}, "contact potential": {"bar": "missed, with an error in a change of 0.41 eV, against a bar of 0.30 and 0.82 for predicting no change", "least_change_taken_as_resolved": "0.45 eV"}}}, "warnings": ["Nothing tests whether the two crystals would react, or whether this interface could be grown. Other faces, endings or oxygen contents can give very different values."], "substrate": {"formula": "NiSi", "space_group": "Pnma", "lattice_lengths_A": [5.109, 3.329, 5.567], "face": "(001)", "cells_in_the_ending": 1, "outer_planes_before_relaxing": "Si, Ni at 0.6 Å, Ni at 1.3 Å, Si at 1.9 Å", "bare_work_function_eV": 4.59}, "film": {"formula": "Co", "space_group": "Fm-3m", "lattice_lengths_A": [3.502, 3.502, 3.502], "face": "(110)", "cells_in_the_ending": 1, "outer_planes_before_relaxing": "Co, Co at 1.2 Å, Co at 2.5 Å", "bare_work_function_eV": 4.41}, "fit": "2 cells of Co(110) on 1 of NiSi(001), with [001] along [010], in 17.0 Å² and 40 atoms; the film is strained by +3.1% and −5.0% in the plane and +1.0% along its normal", "values": {"work_of_separation_J_per_m2": 4.08, "shortest_distance_across_A": 2.31, "contact_potential_eV": -0.17}, "standard_errors": {}, "definitions": {"work_of_separation_J_per_m2": "The energy to part the interface into two relaxed slabs, with the film still strained.", "shortest_distance_across_A": "The shortest distance between an atom of the substrate and one of the film.", "contact_potential_eV": "The film's work function less the substrate's, on the bare faces that join."}, "search": ["the learned potential PET-MAD, with D3's dispersion, relaxed 32 placings, and has a work of separation of 5.10 J/m² for this one", "NiSi ends, before relaxing and in one cell of its face, in Si, Ni at 0.6 Å, Ni at 1.3 Å, Si at 1.9 Å", "the potential has no spin, and was given Ni in place of Co", "in the search, ferromagnetic Co kept its bulk's structure throughout"], "other_endings": [], "bonding": "shortest distance across 2.31 Å (Co–Si, the film's atom first); contacts within 1.17 times their covalent radii and 0.7 Å of both atoms' shortest: Co–Si 29.4 per nm² at 2.31–2.53 Å, Co–Ni 17.6 per nm² at 2.31–2.67 Å", "structure": {"cell_A": [[3.329, 0.0, 0.0], [0.0, 5.109, 0.0], [0.0, 0.0, 38.4]], "symbols": "Si Ni Ni Si Si Ni Ni Si Si Ni Ni Si Si Ni Ni Si Si Ni Ni Si Co Co Co Co Co Co Co Co Co Co Co Co Co Co Co Co Co Co Co Co", "substrate_atoms": 20, "positions_from_the_learned_potential_A": [[2.5, 0.94, 6.58], [0.83, 2.42, 7.0], [0.83, 5.02, 7.66], [2.5, 3.46, 8.13], [0.83, 1.61, 9.15], [2.5, 0.02, 9.71], [2.5, 2.6, 10.37], [0.83, 4.19, 10.96], [2.5, 0.91, 11.88], [0.83, 2.51, 12.47], [0.83, 5.07, 13.15], [2.5, 3.47, 13.74], [0.83, 1.63, 14.66], [2.49, 0.05, 15.23], [2.49, 2.6, 15.92], [0.83, 4.18, 16.52], [2.49, 0.93, 17.44], [0.83, 2.51, 18.06], [0.83, 5.08, 18.57], [2.49, 2.8, 19.58], [2.49, 0.13, 31.82], [0.83, 3.96, 30.57], [2.49, 0.13, 29.32], [0.83, 3.96, 28.07], [2.49, 0.13, 26.82], [0.83, 3.96, 25.57], [2.49, 0.13, 24.32], [0.83, 3.96, 23.07], [2.49, 0.13, 21.82], [0.83, 3.96, 20.57], [2.49, 2.69, 31.82], [0.83, 1.41, 30.57], [2.49, 2.69, 29.32], [0.83, 1.41, 28.07], [2.49, 2.69, 26.82], [0.83, 1.41, 25.57], [2.49, 2.69, 24.32], [0.83, 1.41, 23.07], [2.49, 2.69, 21.82], [0.83, 1.41, 20.57]], "relaxed_positions_A": [[2.5, 0.94, 6.58], [0.83, 2.42, 7.0], [0.83, 5.02, 7.66], [2.5, 3.46, 8.13], [0.83, 1.61, 9.15], [2.5, 0.02, 9.71], [2.5, 2.6, 10.37], [0.83, 4.19, 10.96], [2.5, 0.91, 11.88], [0.83, 2.51, 12.47], [0.83, 5.07, 13.15], [2.5, 3.47, 13.74], [0.83, 1.62, 14.67], [2.5, 0.02, 15.23], [2.5, 2.56, 15.93], [0.83, 4.15, 16.5], [2.5, 0.88, 17.48], [0.83, 2.45, 18.01], [0.83, 4.97, 18.59], [2.49, 3.08, 19.45], [2.49, 0.14, 31.9], [0.83, 3.98, 30.65], [2.49, 0.14, 29.4], [0.83, 3.98, 28.15], [2.49, 0.14, 26.9], [0.83, 3.97, 25.63], [2.49, 0.16, 24.36], [0.83, 3.99, 23.14], [2.49, 0.21, 21.84], [0.83, 4.06, 20.72], [2.49, 2.7, 31.9], [0.83, 1.42, 30.65], [2.49, 2.7, 29.4], [0.83, 1.42, 28.15], [2.49, 2.7, 26.9], [0.83, 1.42, 25.62], [2.49, 2.7, 24.36], [0.83, 1.43, 23.12], [2.49, 2.7, 21.87], [0.83, 1.49, 20.5]], "largest_force_eV_per_A": 0.057}, "run_times": ["structure search with the learned potential PET-MAD and D3 (40 atoms): 98 s on 16 vCPUs (AMD EPYC).", "r²SCAN+rVV10 relaxation of a slab in our DFT code, 3 runs (20 to 40 atoms): 30 to 989 s each on 16 vCPUs (AMD EPYC).", "r²SCAN+rVV10 single point of a slab in our DFT code, 3 runs (20 to 40 atoms): 11 to 352 s each on 16 vCPUs (AMD EPYC, Intel Xeon)."]}